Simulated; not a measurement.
{"formula": "ZnGa3ON3", "space_group": "P1", "property": "elastic stiffness", "method": {"name": "r²SCAN, from the stresses under strains of about 1% with the atoms relaxed, at 0 K", "program": "dft", "known_error": "In our tests of r²SCAN on semiconductors and insulators without moments, the bulk modulus was typically 6% from the measured one (167 crystals), and the shear modulus 4%, mostly too high (57)."}, "notes": ["The constants are the independent ones, in Voigt's notation, with x along a and y in the plane of a and b.", "The first three moduli are a polycrystal's, as Hill's means of Reuss's and Voigt's bounds, and they give the sound speeds and the Debye temperature. The hydrostatic bulk modulus is a single crystal's, in the limit of zero pressure. The minimum conductivity is Cahill's estimate of what vibrations alone would carry in the same solid fully disordered, at high temperature, and isn't the crystal's.", "An elastically stable crystal can still have unstable vibrations.", "The remaining notes are on the crystal's structure and ground state.", "The gap of an oxide of Zn, Cd, In or tetravalent Sn in r²SCAN is often half the real one."], "values": {"bulk_modulus_GPa": 180, "shear_modulus_GPa": 91.4, "young_modulus_GPa": 235, "poisson_ratio": 0.28, "elastically_stable": true, "elastic_constants_GPa": {"C11": 313, "C12": 131, "C13": 97.5, "C22": 312, "C23": 97.1, "C33": 347, "C44": 78.3, "C55": 79.3, "C66": 90.5, "C14": -0.4, "C15": 0.6, "C16": 0.0, "C24": 0.5, "C25": -0.4, "C26": 0.1, "C34": 0.3, "C35": 1.7, "C36": 0.3, "C45": 0.9, "C46": 0.5, "C56": 0.1}, "density_g_per_cm3": 6.0, "hydrostatic_bulk_modulus_GPa": 180, "bulk_modulus_bounds_GPa": [180, 180], "shear_modulus_bounds_GPa": [90.1, 92.7], "universal_anisotropy_index": 0.14, "bulk_over_shear_modulus": 1.97, "young_moduli_along_x_y_z_GPa": [247, 247, 304], "linear_compressibilities_along_x_y_z_per_TPa": [1.85, 1.85, 1.84], "longitudinal_sound_speed_km_per_s": 7.1, "transverse_sound_speed_km_per_s": 3.9, "mean_sound_speed_km_per_s": 4.35, "debye_temperature_K": 574, "minimum_lattice_thermal_conductivity_W_per_m_K": 1.6}, "structure": {"cell": {"a": 6.395, "b": 6.395, "c": 10.393, "alpha": 90.03, "beta": 90.05, "gamma": 119.99}, "sites": [["Zn", "1a", 0, 0, 0], ["Zn", "1a", 0.1609, 0.8238, 0.2469], ["Zn", "1a", 0.4902, 0.496, 0.4992], ["Zn", "1a", 0.6615, 0.8387, 0.7503], ["Ga", "1a", 0.1494, 0.3239, 0.7559], ["Ga", "1a", 0.1569, 0.3376, 0.2557], ["Ga", "1a", 0.1579, 0.8303, 0.7543], ["Ga", "1a", 0.4832, 0.9973, 0.0055], ["Ga", "1a", 0.4829, 0.487, 0.0044], ["Ga", "1a", 0.5011, 0.0031, 0.5057], ["Ga", "1a", 0.6481, 0.828, 0.2561], ["Ga", "1a", 0.6577, 0.3231, 0.7541], ["Ga", "1a", 0.6584, 0.3285, 0.2543], ["Ga", "1a", 0.983, 0.4841, 0.5039], ["Ga", "1a", 0.985, 0.0023, 0.5061], ["Ga", "1a", 0.9913, 0.4963, 0.0042], ["O", "1a", 0.1554, 0.8286, 0.4501], ["O", "1a", 0.4846, 0.4846, 0.7016], ["O", "1a", 0.6442, 0.8216, 0.9498], ["O", "1a", 0.9831, 1.0011, 0.1995], ["N", "1a", 0.1498, 0.326, 0.4403], ["N", "1a", 0.1599, 0.338, 0.9402], ["N", "1a", 0.16, 0.8228, 0.9407], ["N", "1a", 0.4841, 0.9993, 0.69], ["N", "1a", 0.4898, 0.4957, 0.1915], ["N", "1a", 0.4992, 0.0016, 0.1899], ["N", "1a", 0.6564, 0.3294, 0.9406], ["N", "1a", 0.6594, 0.3262, 0.4404], ["N", "1a", 0.6602, 0.8367, 0.441], ["N", "1a", 0.9837, 0.4865, 0.19], ["N", "1a", 0.9896, 0.4962, 0.6905], ["N", "1a", 0.9998, 0.9996, 0.6908]], "relaxed_in": "r²SCAN", "starting_structure": "a calculated one from the Open Quantum Materials Database"}, "ground_state": {"method": "r²SCAN", "program": "dft", "energy_above_hull_meV_per_atom": 32, "magnetic_order": "none"}, "run_times": {"this_property": ["r²SCAN relaxation in a fixed cell for the elastic constants, 12 runs (32 atoms, 60 k-points): from 56 s to 82 s (both of those: 4 steps) on 16 vCPUs (AMD EPYC), summing to 13 min."]}}